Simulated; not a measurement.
{"formula": "Ti4AgIn3", "space_group": "I4/mmm", "property": "orbital make-up of the electronic states", "method": {"name": "r²SCAN, with Löwdin's projections of the states", "program": "our DFT code", "known_error": "In our tests on 61 crystals, our DFT code and VASP agreed within 0.05 eV on a centre and 1 point on a share nine times in ten, but another choice of orbitals often changes a share by 10 to 60% of itself, and typically moves a centre by 0.1 eV, or by 0.3 for an early metal's d and 0.7 for a metal's p."}, "notes": ["Our DFT code projects the states on free atoms' orbitals, made orthogonal by Löwdin's method, and our own script averages over energy, so counts and shares are approximate.", "A shell's centre is the mean energy of the middle 80% of its filled states, over all its element's atoms, and its marks are the means around their 10% and 90% points. Its count includes its share of the bonds, so a formally empty shell has one too.", "Energies are from the Fermi level, and states are counted down to −12 eV, or −17 for Ti 3d, In 5s and In 5p. A shell may have gaps between its marks, so its centre is a mean and needn't be a level. Weight in a distant band can pull a mark far out, and the centre too.", "Densities of states are of both spins, and are converged to about 5%, except beside narrow peaks and in dips. Those at the Fermi level are averaged over about 0.1 eV, so beside a steep edge they take in its tail.", "The rest of the states lies in shells that aren't named, such as most elements' outer s, or in no orbital, as between the atoms. Most metals' empty p shells aren't projected on, so their neighbours' counts and shares take in part of that weight.", "These states are calculated without spin–orbit coupling, which would split In 5p.", "The remaining notes are on the crystal's structure and ground state.", "r²SCAN can give a metal moments that are too large, or that the real one lacks, and can choose the wrong order."], "values": {"filled_shells": {"Ti 3d": {"electrons_per_atom": 2.9, "centre_eV": -1.53, "lower_mark_eV": -3.9, "upper_mark_eV": -0.4}, "Ag 4d": {"electrons_per_atom": 9.7, "centre_eV": -5.24, "lower_mark_eV": -5.6, "upper_mark_eV": -4.3}, "In 5s": {"electrons_per_atom": 1.1, "centre_eV": -6.32, "lower_mark_eV": -8.9, "upper_mark_eV": -2.7}, "In 5p": {"electrons_per_atom": 2.6, "centre_eV": -3.08, "lower_mark_eV": -6.8, "upper_mark_eV": -1.0}}, "states_at_the_fermi_level_per_eV_per_atom": 0.35, "mean_states_per_eV_per_atom_in_ranges_from_the_fermi_level": {"−1.5 to 0 eV": 0.69, "−0.3 to 0 eV": 0.41, "0 to 0.3 eV": 0.33, "0 to 1.5 eV": 1.01}, "shares_at_the_fermi_level_percent": {"Ti 3d": 78, "In 5p": 11, "Ag 4d": 2, "In 5s": 1, "the rest": 7}, "states_at_the_fermi_level_per_eV_per_atom_of_its_element": {"Ti 3d": 0.55, "Ag 4d": 0.067, "In 5s": 0.006, "In 5p": 0.11}}, "structure": {"cell": {"a": 4.162, "c": 17.341}, "sites": [["Ti", "8g", 0, 0.5, 0.1224], ["Ag", "2a", 0, 0, 0], ["In", "2b", 0, 0, 0.5], ["In", "4e", 0, 0, 0.2498]], "relaxed_in": "r²SCAN", "starting_structure": "a calculated one from the Alexandria database"}, "ground_state": {"method": "r²SCAN", "program": "our DFT code", "energy_above_hull_meV_per_atom": 0, "magnetic_order": "antiferromagnetic"}, "notes_on_the_results": {"notes": ["Within 1.5 eV of the Fermi level the density of states, per eV and atom and averaged over about 0.1 eV, is highest (1.64) at +1.40 eV. Within 1.5 eV of the Fermi level it is lowest (0.32) at +0.25 eV."]}, "run_times": {"this_property": ["Our DFT code, r²SCAN single point with density of states, 2 runs (8 atoms, 9×9×9 k-mesh, 16×16×16 k-mesh for the density of states, spin-polarised): 71 to 80 s each on 16 vCPUs (AMD EPYC)."]}}